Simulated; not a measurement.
{"formula": "Sc2SnO2", "space_group": "I4/mmm", "property": "band gap", "method": {"name": "HSE06, without phonons or spin–orbit coupling, but for the values that name the coupling", "program": "dft", "known_error": "In our tests HSE06 closed several narrow gaps, of up to 0.3 eV, and an optical one of 0.75 eV. A zero can also be false where the real crystal has a lower symmetry."}, "notes": ["The calculation keeps the crystal's symmetry, so it could miss a gap that needs orbitals or charges to order, or atoms to pair."], "values": {"band_gap_eV": 0.0, "band_gap_with_spin_orbit_eV": 0.0}, "structure": {"cell": {"a": 3.577, "c": 13.345}, "sites": [["Sc", "4e", 0, 0, 0.3259], ["Sn", "2a", 0, 0, 0], ["O", "4d", 0, 0.5, 0.25]], "relaxed_in": "r²SCAN", "starting_structure": "a calculated one from the Alexandria database"}, "ground_state": {"method": "r²SCAN", "program": "dft", "energy_above_hull_meV_per_atom": 82, "band_gap_eV": 0.0, "band_gap_with_spin_orbit_eV": 0.0, "magnetic_order": "none"}, "notes_on_the_results": {"notes": ["When HSE06 is made self-consistent with spin–orbit coupling, there is still no gap."]}, "run_times": {"this_property": ["HSE06 single point with band energies (5 atoms, 243 k-points, bands at 6 k-points): 72 s on 16 vCPUs (AMD EPYC).", "r²SCAN+SOC single point with band energies (5 atoms, 400 k-points, with a search for the band edges over many further k-points): 7 s on 16 vCPUs (AMD EPYC).", "HSE06+SOC single point with band energies (5 atoms, 243 k-points, bands at 5 k-points): 4.0 min on 16 vCPUs (AMD EPYC).", "Together these used 85 vCPU-minutes."]}}